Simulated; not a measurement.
{"formula": "C14H34N12O12S4", "space_group": "P-1", "property": "refractive index and optical absorption", "method": {"name": "r²SCAN+rVV10 by independent particles, moved to HSE06's gap, without excitons, local fields, phonons or spin–orbit coupling", "program": "dft", "known_error": "In our tests on three crystals of molecules or rare-gas atoms the refractive index was 6 to 9% too high, partly because their relaxed cells are denser than the measured ones."}, "notes": ["Local fields, which are strong in a molecule or a molecular ion, would lower the index most along its bonds, and can halve the birefringence, though they hardly changed a carbonate's.", "The onsets rest on HSE06's gap, which is too narrow in such crystals, and leave out excitons, which lower a real edge and so take back much of that error, or reverse it. In our two tests, that gap lay 0.3 and 0.4 eV above the measured edge of absorption.", "Coordinates of k are in the reciprocal axes of the conventional cell.", "The remaining notes are on the crystal's structure and ground state.", "In a crystal of molecules, the gap in r²SCAN+rVV10 was typically 35 to 45% narrower than by G₀W₀ in our tests."], "structure": {"cell": {"a": 7.401, "b": 9.694, "c": 9.832, "alpha": 76.35, "beta": 82.81, "gamma": 87.52}, "sites": [["C", "2i", 0.0016, 0.3877, 0.1211], ["C", "2i", 0.0131, 0.2672, 0.2472], ["C", "2i", 0.0487, 0.7039, 0.2215], ["C", "2i", 0.1619, 0.448, 0.0455], ["C", "2i", 0.1643, 0.5591, 0.9262], ["C", "2i", 0.3439, 0.6173, 0.853], ["C", "2i", 0.4908, 0.1052, 0.6228], ["H", "2i", 0.0741, 0.4558, 0.6313], ["H", "2i", 0.105, 0.7385, 0.6737], ["H", "2i", 0.1028, 0.1676, 0.9177], ["H", "2i", 0.1354, 0.2743, 0.2966], ["H", "2i", 0.1601, 0.5419, 0.3559], ["H", "2i", 0.2255, 0.2933, 0.7911], ["H", "2i", 0.2058, 0.8323, 0.0658], ["H", "2i", 0.2182, 0.1152, 0.6059], ["H", "2i", 0.2332, 0.8843, 0.3913], ["H", "2i", 0.2892, 0.4059, 0.0826], ["H", "2i", 0.3265, 0.714, 0.1876], ["H", "2i", 0.3365, 0.729, 0.7993], ["H", "2i", 0.3397, 0.7407, 0.4967], ["H", "2i", 0.3513, 0.2449, 0.4837], ["H", "2i", 0.3532, 0.9637, 0.7827], ["H", "2i", 0.411, 0.0365, 0.2144], ["H", "2i", 0.4436, 0.606, 0.9279], ["O", "2i", 0.0182, 0.9911, 0.3355], ["O", "2i", 0.124, 0.9083, 0.8775], ["O", "2i", 0.2056, 0.0957, 0.1143], ["O", "2i", 0.3115, 0.5548, 0.6129], ["O", "2i", 0.382, 0.4081, 0.3341], ["O", "2i", 0.4533, 0.3766, 0.7873], ["N", "2i", 0.0436, 0.5996, 0.3399], ["N", "2i", 0.1049, 0.2439, 0.8274], ["N", "2i", 0.2067, 0.7595, 0.1583], ["N", "2i", 0.347, 0.84, 0.433], ["N", "2i", 0.3412, 0.1602, 0.5677], ["N", "2i", 0.4791, 0.9925, 0.7318], ["S", "2i", 0.0305, 0.0976, 0.2017], ["S", "2i", 0.4395, 0.5278, 0.7191]], "relaxed_in": "r²SCAN+rVV10", "starting_structure": "a measured one from the Crystallography Open Database"}, "values": {"refractive_index_at_long_wavelengths": 1.66, "electronic_permittivity": 2.77, "refractive_index_at_589_nm": 1.69, "refractive_index_at_589_nm_by_polarisation": {"at 38° from b": 1.53, "at 28° from a": 1.75, "at 57° from b": 1.77}, "birefringence_at_long_wavelengths": 0.218, "birefringence_at_589_nm": 0.239, "abbe_number": 37, "onset_of_direct_absorption_at_1_per_μm_eV": 5.13, "onset_above_band_gap_eV": 0.0, "onset_of_direct_absorption_at_10_per_μm_eV": 5.14, "direct_absorption_at_589_nm_per_μm": 0, "efficiency_of_an_ideal_solar_cell_0.5_μm_thick_by_direct_absorption_percent": 0.0}, "ground_state": {"method": "r²SCAN+rVV10", "program": "dft", "energy_above_hull_meV_per_atom": 86, "magnetic_order": "none"}, "notes_on_the_results": {"notes": ["Every transition is moved up by 0.81 eV, which makes the least direct gap 5.13 eV, as in HSE06. That is also its band gap.", "The transition across r²SCAN+rVV10's least direct gap, at the zone-boundary point k = (0.5, 0, 0), is allowed: its Kane energy 2|p|²/m is 1.21 eV, as a mean over polarisations. Another strong transition lies only 0.12 eV higher, and isn't counted.", "Some polarisation reaches 1 per μm at 5.13 eV, and at 5.86 eV all of them do, a spread of 0.74 eV. The first polarisation lies at 14° from a and the last at 27° from b, 86° apart.", "Up to 12 eV, the mean ε₂, smoothed by 0.1 eV, has peaks of 2.7 at 5.2 eV, 0.58 at 6.1 eV and 2.9 at 7.5 eV."]}, "run_times": {"this_property": ["HSE06 single point with band energies (76 atoms, 8 k-points, bands at 6 k-points): 46 s on 32 vCPUs (Intel Xeon).", "r²SCAN+rVV10 single point with independent-particle optics (76 atoms, 32 k-points, 295 bands, k·p interpolation between the k-points): 71 s on 16 vCPUs (AMD EPYC).", "r²SCAN+rVV10 single point with independent-particle optics (76 atoms, 32 k-points, 1 k-point for the optics, 111 empty bands): 36 s on 16 vCPUs (AMD EPYC).", "Together these used 53 vCPU-minutes."]}}